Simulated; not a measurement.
{"formula": "TlHg2MoF6", "space_group": "Immm", "property": "refractive index and optical absorption", "method": {"name": "r²SCAN+U by independent particles, moved to HSE06's gap, without excitons, local fields, phonons or spin–orbit coupling", "program": "dft", "known_error": "We have no test on magnets, and in our tests on 54 other crystals with direct gaps over 1.2 eV, it missed the refractive index measured below the gap by 3% on average."}, "notes": ["In a magnet one shift for all transitions is crude, and those within an ion's own shell, which colour many such crystals, are missing. With Tl, spin–orbit coupling could lower the edge by anything from almost nothing to about 1.2 eV, and no value from this spectrum is corrected for that. If p, d or f levels of Tl and Hg form a band edge, spin–orbit coupling mixes them, which can brighten a weak or forbidden transition, though not one that parity forbids, and can shrink the spread between polarisations.", "Spin–orbit coupling, which is left out, may change the gap and this spectrum.", "The onsets share the error of HSE06's gap. In our one test on a magnet of a 4d or 5d metal HSE06's gap was about 2 eV wider than the measured one, and in 44 magnetic insulators of 3d metals it missed by 0.7 eV on average.", "Coordinates of k are in the reciprocal axes of the conventional cell.", "The remaining notes are on the crystal's structure and ground state.", "The gap in r²SCAN+U may be too narrow, but a U on Mo or W can also open a gap in a crystal that is really a metal.", "r²SCAN+U can choose the wrong magnetic order, or give one to a crystal that really has none.", "A U can give moments to a compound with one d electron that really has none, as it does the metal SrVO₃, and VO₂, whose ions really pair."], "caution": "The crystal's structure or ground state is in some doubt; see the notes after the results.", "structure": {"cell": {"a": 6.015, "b": 7.496, "c": 9.509}, "sites": [["Tl", "2a", 0, 0, 0], ["Hg", "4j", 0.5, 0, 0.1957], ["Mo", "2c", 0.5, 0.5, 0], ["F", "4i", 0, 0, 0.2986], ["F", "8n", 0.2724, 0.3275, 0]], "relaxed_in": "r²SCAN+U (U = 2.7 eV on Mo)", "starting_structure": "a calculated one from the Alexandria database"}, "values": {"refractive_index_at_long_wavelengths": 2.0, "electronic_permittivity": 4.01, "refractive_index_at_589_nm": 1.97, "refractive_index_at_589_nm_by_polarisation": {"along a": 2.04, "along b": 1.94, "along c": 1.95}, "birefringence_at_long_wavelengths": 0.257, "birefringence_at_589_nm": 0.106, "abbe_number": null, "onset_of_direct_absorption_at_1_per_μm_eV": 1.74, "onset_above_band_gap_eV": 0.1, "onset_of_direct_absorption_at_10_per_μm_eV": 1.83, "direct_absorption_at_589_nm_per_μm": 2.9, "efficiency_of_an_ideal_solar_cell_0.5_μm_thick_by_direct_absorption_percent": 24.9}, "ground_state": {"method": "r²SCAN+U", "program": "dft", "energy_above_hull_meV_per_atom": 101, "magnetic_order": "ferromagnetic", "kind_of_order_is_decided_in_this_method": false}, "notes_on_the_results": {"notes": ["Every transition is moved up by 0.36 eV, which makes the least direct gap 1.74 eV, as in HSE06. The band gap in HSE06 is 1.64 eV, and without phonons nothing is absorbed between the two.", "The transition across r²SCAN+U's least direct gap, at the zone-boundary point k = (0.5, 0.5, 0.5), is weak: its Kane energy 2|p|²/m is 0.19 eV, as a mean over polarisations (0.00 along a, 0.00 along b and 0.56 along c). The first transition at that point whose mean Kane energy is 1 eV or more lies 2.24 eV higher. But absorption is strong just above that gap, so the transition across the least direct gap doesn't describe the edge.", "Some polarisation reaches 1 per μm at 1.74 eV, and at 2.02 eV all of them do, a spread of 0.27 eV. By axis, it is first reached at 1.77 eV along a, 2.02 eV along b and 1.74 eV along c.", "Up to 9 eV, the mean ε₂, smoothed by 0.1 eV, has peaks of 1.5 at 1.9 eV, 1.2 at 2.5 eV, 6.0 at 4.5 eV and 4.7 at 7.2 eV.", "Light of 589 nm lies above the direct gap, so the index there is the real part of a complex one, which we haven't tested and which can change fast with the wavelength. The mean index doesn't rise from 656 nm to 486, where it is 1.94 and 1.89, so it has no Abbe number.", "Sunlight (AM1.5G) offers 24.4 mA/cm² above the band gap of 1.64 eV, of which a film 500 nm thick on a mirror, with no reflection at its front, absorbs 20.3 by direct transitions. With only the radiative loss of a perfect absorber with that gap, a film's efficiency would be 24.9%.", "The remaining notes are on the crystal's structure and ground state.", "The magnetic order is undecided, since the lowest states are too close to rank with confidence.", "The gap depends on the order: in r²SCAN+U and on the same k-points, another state, with opposed spins and no net moment, has a gap that is 0.10 eV wider."]}, "run_times": {"this_property": ["HSE06 single point with band energies, 2 runs (10 atoms, 45 k-points, bands at 6 k-points, spin-polarised): 26 to 57 s each on 16 vCPUs (Intel Xeon).", "PBEsol+U single point, 2 runs (10 atoms, 16 k-points, spin-polarised): 7 to 9 s each on 4 vCPUs (Intel Xeon).", "PBEsol+U search for the lowest filling of the orbitals (10 atoms, 16 k-points, spin-polarised, light settings): 79 s on 4 vCPUs (Intel Xeon).", "r²SCAN+U single point with independent-particle optics (10 atoms, 192 k-points, 101 bands, k·p interpolation between the k-points, spin-polarised): 3.5 min on 4 vCPUs (Intel Xeon).", "r²SCAN+U single point with independent-particle optics (10 atoms, 192 k-points, 1 k-point for the optics, 20 empty bands, spin-polarised): 89 s on 4 vCPUs (Intel Xeon).", "Together these used 49 vCPU-minutes."]}}